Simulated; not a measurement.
{"formula": "Au7Zn2Ga2", "space_group": "C2/m", "property": "relaxed structure and formation energy", "method": {"name": "r²SCAN", "program": "dft", "known_error": "On alloys and other crystals with few anions or none in our tests, it missed measured formation enthalpies by 0.05 eV per atom and volumes by 1.5% on average. Its competing phases and elements may have used any of our builds. Put on one zero, their energies agreed within 0.13 meV per atom in nine of ten, but about one magnetic run in fifty ended in another state."}, "notes": ["A learned potential took the relaxation's first steps, and DFT finished it. No distortion of lower symmetry was looked for, except any that an order of spins or orbitals brings, so the crystal may be unstable against one.", "The values with spin–orbit coupling rest on a further run, with no atom moved. All the others leave it out.", "The hull is built from a list of measured and predicted phases of these elements, in the same method. Most of those were relaxed by a learned potential and then loosely by DFT, which in a few left the potential's cell as it was.", "In our tests the cohesive energies of 22 transition metals missed by 0.4 eV per atom on average, and a compound carries its elements' errors in proportion.", "The states at the Fermi level are averaged over about 0.1 eV.", "A label such as Au1 counts that element's sites, in the structure's order.", "The formation energy is relative to fcc Au, hcp Zn and α-Ga.", "Our list of phases has no other structure of this formula, so none was compared."], "structure": {"cell": {"a": 6.037, "b": 9.525, "c": 6.969, "beta": 101.57}, "sites": [["Au", "2a", 0, 0, 0], ["Au", "4i", 0.4412, 0, 0.2165], ["Au", "8j", 0.1878, 0.2539, 0.1946], ["Zn", "4h", 0, 0.3099, 0.5], ["Ga", "4i", 0.1174, 0, 0.6661]], "relaxed_in": "r²SCAN", "before_relaxation": {"source": "a calculated one from the Alexandria database", "space_group": "C2/m", "cell": {"a": 6.29, "b": 9.617, "c": 6.902, "beta": 102.66}, "sites": [["Au", "2a", 0, 0, 0], ["Au", "4i", 0.4352, 0, 0.2122], ["Au", "8j", 0.183, 0.2547, 0.1913], ["Zn", "4h", 0, 0.3062, 0.5], ["Ga", "4i", 0.1324, 0, 0.665]]}}, "values": {"formation_energy_eV_per_atom": -0.109, "energy_above_hull_meV_per_atom": 73, "cohesive_energy_eV_per_atom": 3.07, "band_gap_eV": 0.0, "states_at_fermi_level_per_eV_per_atom": 0.28, "unenhanced_sommerfeld_coefficient_mJ_per_K2_per_mol_of_atoms": 0.67, "density_g_per_cm3": 13.95, "volume_Å3_per_atom": 17.85, "magnetic_order": "none", "formation_energy_with_spin_orbit_eV_per_atom": -0.115, "band_gap_with_spin_orbit_eV": 0.0, "states_at_fermi_level_with_spin_orbit_per_eV_per_atom": 0.27, "dimensions_of_bonding": 3, "is_polar": false, "nearest_neighbours_Å": {"Ga–Ga": 2.46, "Au–Ga": 2.56, "Au–Zn": 2.62}, "neighbours": {"Au1": "2 Ga at 2.56 Å and 6 Au (2 at 2.79 and 4 at 2.89 Å)", "Au2": "1 Ga at 2.63 Å, 2 Zn at 2.65 Å and 6 Au (5 at 2.79 to 2.85 and 1 at 3.24 Å)", "Au3": "2 Zn at 2.62 and 2.66 Å, 2 Ga at 2.71 and 3.30 Å and 7 Au at 2.80 to 3.17 Å", "Zn": "6 Au (2 at 2.62, 2 at 2.65 and 2 at 2.66 Å), 4 Ga (2 at 3.20 and 2 at 3.32 Å) and 2 Zn at 3.23 Å", "Ga": "1 Ga at 2.46 Å, 6 Au (4 at 2.56 to 2.71 and 2 at 3.30 Å) and 4 Zn (2 at 3.20 and 2 at 3.32 Å)"}, "lowest_mixture_of_other_formulas": [{"formula": "Au3Zn", "space_group": "Cmce", "share_of_atoms": 0.455, "formation_energy_eV_per_atom": -0.149, "structure_is_from": "the Materials Project"}, {"formula": "AuGa", "space_group": "Pnma", "share_of_atoms": 0.364, "formation_energy_eV_per_atom": -0.219, "structure_is_from": "the Materials Project"}, {"formula": "Au5Zn3", "space_group": "Ibam", "share_of_atoms": 0.182, "formation_energy_eV_per_atom": -0.192, "structure_is_from": "the Materials Project"}], "energy_above_that_mixture_meV_per_atom": 73}, "notes_on_the_results": {"notes": ["No lower state came from starting with parallel spins."]}, "run_times": {"relaxation_and_ground_state": ["The learned potential PET-MAD, first guess at the structure, which DFT may not use (11 atoms): 18 s on 4 vCPUs (Intel Xeon).", "r²SCAN single point, 2 runs (11 atoms): 24 s (48 k-points, spin-polarised) and 29 s (192 k-points, light settings) on 4 vCPUs (Intel Xeon).", "r²SCAN single point, 3 runs (11 atoms): from 8 s (192 k-points, spin-polarised, light settings) to 17 s (486 k-points) on 16 vCPUs, summing to 38 s.", "r²SCAN relaxation, 3 runs (11 atoms): from 22 s (192 k-points, 6 steps) to 65 s (192 k-points, 10 steps) on 16 vCPUs (Intel Xeon), summing to 2.0 min.", "r²SCAN single point with band energies (11 atoms, 245 k-points, bands at 320 k-points): 28 s on 16 vCPUs (Intel Xeon).", "r²SCAN single point with density of states (11 atoms, 100 k-points, 800-point k-mesh for the density of states): 17 s on 16 vCPUs (Intel Xeon).", "r²SCAN+SOC single point with density of states (11 atoms, 100 k-points, 800-point k-mesh for the density of states): 72 s on 16 vCPUs (Intel Xeon).", "Together these used 79 vCPU-minutes."]}}